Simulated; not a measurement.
{"fragment": "SiF2N(CH3)2", "formula": "SiC2H6NF2", "face": "NiSi(010)", "about": "Part of a network of reactions for the thermal atomic layer deposition of NiSi on itself. The slab was cut from the crystal at rev-vdW-DF2's lattice (a = 5.156, b = 3.364, c = 5.600 Å), and is 6.7 Å thick, with its lowest 40% of atoms held and Ni and Si outermost. In rev-vdW-DF2 its surface energy is 16% above that of the lowest face that was tried, (111), at chemical potentials midway between those of the film's equilibria with its two neighbouring solids. In rev-vdW-DF2's tests of this slab with Cl, CO and an adatom, a finer k-mesh than the energies' moved an energy of adsorption by up to 0.01 eV (0.9%), a wider cell (where the site was the same) by 0.05 eV (3.9%), and more held layers by 0.03 eV (2.3%), where the percentages are of those energies' mean size. Large adsorbates in the wide cell also shift the top atoms sideways, by up to 0.5 Å, which those tests don't cover. ", "method": "Plane-wave PAW DFT. rev-vdW-DF2 made the structures and vibrations, from starts that learned potentials proposed, and r²SCAN+rVV10, optB88-vdW and RPBE are single points on those structures. optB88-vdW is close kin to rev-vdW-DF2, so their agreement shows little, and RPBE has no dispersion, so it binds large fragments too weakly. A star marks what is adsorbed. Each fragment is alone in its cell on a clean face, where a film that grows is crowded and rough. Energies are electronic, with no zero-point energy unless they say so. The slab is Ni40Si40, with its lowest 32 atoms held, in a cell of 1.16 nm² by 22.5 Å, with a dipole correction. Its k-mesh is 2×2 shifted for structures and 3×3 shifted for energies, which are extrapolated from a Gaussian smearing of 0.2 eV. Each energy had a search for lower electronic states. rev-vdW-DF2's also tested for a magnet, and the other methods have spin only where it found one. Free molecules and solids were relaxed in rev-vdW-DF2 too, in cells and meshes of their own, and each method has one cutoff for them and the slab. Atoms count as bonded within 1.22 times the sum of their covalent radii plus 0.1 Å, and hollows of different stacking aren't told apart. Wavenumbers are with the slab held still, so by the reduced mass the stretch of a bond to one of its atoms is too low, by up to about half where that atom is much the lighter.", "search": "The learned potential PET-MAD relaxed 112 starts, which were made by docking it at random sites. It then tried 96 changes to the lowest. Another learned potential relaxed 144 more starts. DFT relaxed 5 of the proposed structures.", "known_errors": ["Against 9 binding energies of H, O and small molecules on Ru, Rh and Ir, derived from measurements, the mean absolute error was 0.33 eV (29% of the mean size) in rev-vdW-DF2, 0.49 (43%) in r²SCAN+rVV10, 0.33 (29%) in optB88-vdW and 0.29 (25%) in RPBE. In rev-vdW-DF2, all of them were too strong. RPBE's error is mostly that of NH₃ and two alkanes, which it binds too weakly or not at all. In rev-vdW-DF2, 7 differences between them of over 0.2 eV (0.61 on average) were 25% off, and 100% had the right sign. So rev-vdW-DF2 missed our pass mark (0.2 eV and 25%, with differences under 50% off and 85% right in sign). Trends between faces are barely tested. No measured case had a halogen, a precursor or a large ligand, or was on Mo or a compound.", "A random 75 early fragments were searched again, about three times as hard and from another seed. In rev-vdW-DF2 that found a state over 0.1 eV lower (3% of a mean formation energy) in 6 of them, by at most 0.8 eV. The larger ones among them had had about 50 to 65 starts on PET-MAD, where later ones have 112."], "first_starts_that_became_something_else_on_PET-MAD": {"SiFN(CH3)2* + F*": 10, "SiN(CH3)2* + 2 F*": 2}, "formation_energy_eV": {"reaction": "2 CH4(g) + NH3(g) + SiH4(g) + 2 HF(g) → SiF2N(CH3)2* + 5.5 H2(g)", "rev-vdW-DF2": -2.71, "r²SCAN+rVV10": -2.9, "optB88-vdW": -2.85, "RPBE": -0.68, "range": "2.22 eV, 97% of their mean size (0.19 eV without RPBE)", "signs": "agree"}, "in_rev-vdW-DF2": {"bonded": "N to 1 Si; Si to 1 Ni", "bonds_to_the_slab_Å": {"N5–Si(s)": [1.96], "Si10–Ni(s)": [2.21]}, "own_bonds_Å": {"C1–N5": 1.5, "N5–C6": 1.5, "N5–Si10": 1.93, "Si10–F11": 1.62, "Si10–F12": 1.62}, "bader_charge_e": -0.3, "bader_charges_e": {"C1": 0.26, "N5": -1.48, "C6": 0.26, "Si10": 2.2, "F11": -0.86, "F12": -0.87}, "work_function_eV": {"clean": 5.01, "with_it": 4.68}, "d_band_centre_of_the_bonded_atoms_when_clean_eV": -1.77, "largest_move_of_a_slab_atom_Å": 0.16, "poses_and_their_eV_above_it_on_the_structures_mesh": [["N to 1 Si; Si to 1 Ni", 0.0], ["N to 1 Si; Si to 1 Ni and 1 Si", 0.09], ["N to 1 Si; Si to 1 Si", 0.11], ["N to 1 Si; Si to 1 Ni; F to 1 Si", 0.29]], "structure_Å": "C1 0.00 0.00 2.69; H2 0.42 0.94 2.31; H3 -1.10 0.03 2.62; H4 0.30 -0.12 3.74; N5 0.52 -1.16 1.89; C6 -0.10 -2.40 2.48; H7 -1.19 -2.36 2.34; H8 0.15 -2.46 3.55; H9 0.28 -3.29 1.97; Si10 2.44 -1.31 1.98; F11 2.58 -2.36 3.21; F12 2.77 0.08 2.76; Si(s) -0.13 -0.98 0.05; Ni(s) 3.39 -1.86 0.07"}, "run_times": ["a search for a fragment's poses with the learned potential PET-MAD (92 atoms): 922 s on 16 vCPUs (AMD EPYC).", "relaxations with a learned potential, and not DFT (92 atoms): 23 s on one shared H100.", "rev-vdW-DF2 relaxation of a slab, 6 runs (80 to 92 atoms): 40 to 251 s each on 16 vCPUs (AMD EPYC, Intel Xeon).", "rev-vdW-DF2 single point on a slab, with a search for lower electronic states, 4 runs (80 to 92 atoms): 25 to 292 s each on 16 vCPUs (AMD EPYC, Intel Xeon).", "r²SCAN+rVV10 single point on a slab, with a search for lower electronic states, 2 runs (80 to 92 atoms): 243 to 504 s each on 16 vCPUs (Intel Xeon).", "optB88-vdW single point on a slab, with a search for lower electronic states, 2 runs (80 to 92 atoms): 48 to 64 s each on 16 vCPUs (Intel Xeon).", "RPBE single point on a slab, with a search for lower electronic states, 2 runs (80 to 92 atoms): 28 to 37 s each on 16 vCPUs (AMD EPYC, Intel Xeon).", "rev-vdW-DF2 force constants of an adsorbate by finite differences in the DFT code, 2 runs (92 atoms): 486 to 663 s each on 16 vCPUs (AMD EPYC)."]}